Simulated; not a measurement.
{"formula": "RbYb(SO4)2", "space_group": "P2/c", "property": "band gap", "method": {"name": "HSE06, without phonons or spin–orbit coupling", "program": "dft", "known_error": "We have no test on such magnets, and in our tests on 44 magnetic insulators of 3d metals HSE06 missed the measured gap by 0.7 eV on average."}, "notes": ["Spin–orbit coupling, which is left out, splits a partly filled f shell, and may change this gap markedly.", "Coordinates of k are in the reciprocal axes of the conventional cell.", "The remaining notes are on the crystal's structure and ground state.", "r²SCAN binds trivalent Yb too weakly, by about 0.6 eV for each Yb atom beyond its usual error, and divalent YbCl₂ by 0.4, in our tests against measurement. It also puts Yb's filled 4f levels too high, which narrows the gap of a compound of divalent Yb or closes it.", "r²SCAN can choose the wrong magnetic order, or give one to a crystal that really has none."], "caution": "The crystal's structure or ground state is in some doubt; see the notes after the results.", "structure": {"cell": {"a": 8.791, "b": 5.093, "c": 7.64, "beta": 95.54}, "sites": [["Rb", "2e", 0, 0.187, 0.25], ["Yb", "2f", 0.5, 0.1009, 0.25], ["S", "4g", 0.2855, 0.3229, 0.8431], ["O", "4g", 0.1433, 0.3143, 0.9236], ["O", "4g", 0.2815, 0.1524, 0.6846], ["O", "4g", 0.3239, 0.4043, 0.2982], ["O", "4g", 0.4185, 0.2091, 0.9593]], "relaxed_in": "r²SCAN", "starting_structure": "a guess, made by putting other elements into another crystal's structure, and relaxing or resizing it with learned potentials"}, "values": {"band_gap_eV": 4.33, "gap_type": "direct", "valence_top_at": "zone-boundary point k = (0.5, 0, 0)", "conduction_bottom_at": "zone-boundary point k = (0.5, 0, 0)", "least_direct_gap_eV": 4.33, "band_gap_with_spin_orbit_eV": null}, "ground_state": {"method": "r²SCAN", "program": "dft", "energy_above_hull_meV_per_atom": 0, "band_gap_eV": 0.83, "band_gap_with_spin_orbit_eV": 0.75, "magnetic_order": "ferromagnetic", "kind_of_order_is_decided_in_this_method": false}, "notes_on_the_results": {"notes": ["Both edges belong to the minority spin.", "HSE06 with spin–orbit coupling isn't set up here for magnets. The change that the coupling makes in r²SCAN would leave a gap of 4.24 eV, but what it does to this partly filled shell there needn't hold in HSE06.", "The remaining notes are on the crystal's structure and ground state.", "The magnetic order is undecided, since the lowest states are too close to rank with confidence."]}, "run_times": {"this_property": ["HSE06 single point with band energies (24 atoms, 24 k-points, bands at 7 k-points, spin-polarised): 14 min on 16 vCPUs (Intel Xeon)."]}}